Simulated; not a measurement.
{"formula": "CuGaS2", "space_group": "I-42d", "property": "Raman spectrum", "method": {"name": "harmonic modes at Γ, from force constants, Born charges and Raman tensors by perturbation theory in r²SCAN, with Placzek's formula for a powder's areas at 532 nm and 300 K, off resonance", "program": "The DFT code, with our own scripts for the modes, their symmetries and their areas", "known_error": "In our tests on 40 insulators, half of 110 measured Raman lines were met within 1.4%, and nine in ten within 7%; the line of largest area was the one that is measured strongest in 8 of 10 crystals (whose spectra we took from memory), and no efficiency was set against a measured one."}, "notes": ["Strongest means of largest area. Widths aren't calculated, and a narrow line may stand taller.", "Stability away from Γ wasn't calculated.", "The remaining notes are on the crystal's structure and ground state.", "r²SCAN puts Cu's and Ag's filled d levels too high, so such a compound's gap is typically 0.6 to 1.1 eV too narrow, and can close."], "caution": "Some of these results are doubtful; see the notes after them.", "structure": {"cell": {"a": 5.319, "c": 10.513}, "sites": [["Cu", "4a", 0, 0, 0], ["Ga", "4b", 0, 0, 0.5], ["S", "8d", 0.2501, 0.25, 0.125]], "relaxed_in": "r²SCAN", "starting_structure": "a measured one from the Crystallography Open Database"}, "values": {"lines_allowed_by_symmetry": 13, "strongest_line_cm-1": 310, "strongest_line_percent_of_area": 62, "strongest_line_efficiency_1e-9_per_cm_per_sr": 5600, "total_efficiency_1e-9_per_cm_per_sr": 9200, "lines": [{"frequency_cm-1": 84, "symmetry": "E", "area_percent_of_strongest": 2, "kinetic_energy_and_motion": "Cu 76%"}, {"frequency_cm-1": 101, "symmetry": "B2", "area_percent_of_strongest": 1, "kinetic_energy_and_motion": "Cu 51%, Ga 38%"}, {"frequency_cm-1": 107, "symmetry": "B1", "area_percent_of_strongest": "<1", "kinetic_energy_and_motion": "Cu 78%"}, {"frequency_cm-1": 168, "symmetry": "E", "area_percent_of_strongest": 7, "kinetic_energy_and_motion": "Cu 46%, Ga 43%"}, {"frequency_cm-1": 254, "symmetry": "B2", "area_percent_of_strongest": 18, "kinetic_energy_and_motion": "S 74%, Cu 16%; stretches Cu–S"}, {"frequency_cm-1": 267, "symmetry": "E", "area_percent_of_strongest": 27, "kinetic_energy_and_motion": "S 79%; stretches Cu–S"}, {"frequency_cm-1": 310, "symmetry": "A1", "area_percent_of_strongest": 100, "kinetic_energy_and_motion": "S 100%"}, {"frequency_cm-1": 327, "symmetry": "E", "area_percent_of_strongest": "<1", "kinetic_energy_and_motion": "S 67%, Ga 31%; stretches Ga–S"}, {"frequency_cm-1": 353, "symmetry": "E", "area_percent_of_strongest": 3, "kinetic_energy_and_motion": "S 82%, Ga 18%; stretches Ga–S"}, {"frequency_cm-1": 361, "symmetry": "B2", "area_percent_of_strongest": 2, "kinetic_energy_and_motion": "S 83%, Ga 16%; stretches Ga–S"}], "other_lines_cm-1": [121, 198, 355], "optical_modes_by_where_symmetry_allows_them": {"Raman": "A1 + 3B1", "Raman and infrared": "3B2 + 6E", "neither Raman nor infrared": "2A2"}, "mean_electronic_permittivity": 7.43}, "measured": ["The measured highest zone-centre phonon that isn't an LO mode is 372 cm⁻¹, a mean of published values (quoted by Romero et al., arXiv:1102.0819, 2011).", "A measured frequency includes anharmonicity, which a harmonic one leaves out, and a mode that the measurement doesn't see can lie higher.", "Measured: electronic permittivity 6.15 (chalcopyrite)."], "ground_state": {"method": "r²SCAN", "program": "dft", "energy_above_hull_meV_per_atom": 0, "magnetic_order": "none"}, "notes_on_the_results": {"notes": ["Of the 13 lines, 10 are described in full. What is described has about 99% of the area, and takes in every line that has 3% of the strongest one's area or more.", "This crystal's measured lines, matched by symmetry and order, are as quoted by Romero et al. (arXiv:1102.0819).", "With a least direct gap of only 1.25 eV in r²SCAN, the Raman strengths are rough, and in our test a gap of 1.2 eV gave ZnO the wrong strongest line. They grow fast as a gap narrows, so any error in the gap shows in them, and a laser of 2.33 eV that is near the real gap, or above it, gives other strengths, by resonance.", "Polar modes are given at their transverse frequencies, with only the Raman area that is scattered near those. Their longitudinal and oblique waves scatter at other frequencies, up to 390 cm⁻¹, and are left out of the lines, the total and the shares."]}, "run_times": {"this_property": ["r²SCAN DFPT Γ-point phonons, permittivity and Born charges with their ground state (8 atoms, 147 k-points, 960-point k-mesh for the field's response in a reduced basis): 5.2 min on 16 vCPUs (AMD EPYC).", "r²SCAN DFPT Raman tensors and χ⁽²⁾ with their ground state (8 atoms, 5×5×5 k-mesh, 640-point k-mesh for the field's response in a reduced basis): 36 min on 16 vCPUs (AMD EPYC).", "Together these used 11 vCPU-hours."]}}